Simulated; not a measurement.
{"formula": "La3AgN3", "space_group": "P4/mmm", "property": "Bader charges", "method": {"name": "r²SCAN, with Bader's analysis of the density", "program": "our DFT code", "known_error": "In our tests on over 100 crystals, our DFT code's and VASP's mean charges of an element differed by 0.01 e in the median, and by about 0.3 e at most, in perchlorates, where our DFT code's match a calculation with all the electrons."}, "notes": ["Sites are numbered by element in the order of the structure's list, and are given only where an element's atoms differ by 0.05 e or more.", "A Bader charge is not an oxidation state: in a salt it's usually smaller, and in an alloy it also counts how the atoms share the space.", "Our own script averages the atoms' charges, and gives any maximum of the density on a bond between two like atoms of a non-metal or metalloid to those atoms.", "Electrons between the atoms, as in an electride, count as an atom's unless the density has a maximum there."], "values": {"mean_charges_e": {"Ag": -0.18, "La": 1.74, "N": -1.68}, "charges_of_unlike_sites_e": {"N1": -1.79, "N2": -1.62}, "mean_basin_volumes_Å3": {"Ag": 23.6, "La": 20.3, "N": 15.2}}, "structure": {"cell": {"a": 3.763, "c": 9.191}, "sites": [["Ag", "1a", 0, 0, 0], ["La", "1b", 0, 0, 0.5], ["La", "2h", 0.5, 0.5, 0.2231], ["N", "1d", 0.5, 0.5, 0.5], ["N", "2g", 0, 0, 0.2303]], "relaxed_in": "r²SCAN", "starting_structure": "a calculated one from the Alexandria database"}, "ground_state": {"method": "r²SCAN", "program": "our DFT code", "energy_above_hull_meV_per_atom": 101, "magnetic_order": "none"}, "run_times": {"this_property": ["Our DFT code, r²SCAN single point with Bader charges (7 atoms, 726 k-points): 21 s on 4 vCPUs (Intel Xeon)."]}}